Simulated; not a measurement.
{"formula": "Sn2GeSe3", "space_group": "Immm", "property": "Mössbauer parameters", "of": {"nucleus": "119Sn"}, "method": {"name": "r²SCAN+rVV10", "program": "dft", "known_error": "These runs use's own PAW data, which differ from the ground state's."}, "notes": ["The parameters are for atoms at rest. Velocities are for the γ ray of 23.87 keV. The splitting has the sign of eQVzz, for the excited level's tabulated quadrupole moment Q of −132 mb (Stone, IAEA, INDC(NDS)-0833, 2021).", "The isomer shift is against CaSnO₃ or SnO₂, from the density at the nucleus by a straight line that is fitted to the measured shifts of 27 sites. How well it ranks similar crystals hasn't been tested.", "Spin–orbit coupling is left out, which can move the gradients at and beside Sn. In our tests it moved some heavy elements' by next to nothing, and Bi's in Bi₂Se₃ by over half.", "The remaining notes are on the crystal's structure and ground state.", "The ground state's two gaps alone don't show whether spin–orbit coupling has inverted the bands."], "caution": "The crystal's structure or ground state is in some doubt; see the notes after the results.", "values": {"sites": {"Sn": {"isomer_shift_mm_per_s": 3.65, "quadrupole_splitting_mm_per_s": 0.11, "Vzz_1e21_V_per_m2": -1.37, "asymmetry": 0.13, "Vzz_axis": "along b (towards a neighbouring Se)"}}}, "structure": {"cell": {"a": 4.129, "b": 5.872, "c": 12.451}, "sites": [["Sn", "4i", 0, 0, 0.332], ["Ge", "2a", 0, 0, 0], ["Se", "2d", 0.5, 0, 0.5], ["Se", "4j", 0.5, 0, 0.1558]], "relaxed_in": "r²SCAN+rVV10", "starting_structure": "a calculated one from the Alexandria database"}, "ground_state": {"method": "r²SCAN+rVV10", "program": "dft", "energy_above_hull_meV_per_atom": 67, "magnetic_order": "none"}, "notes_on_the_results": {"notes": ["By Löwdin's projections in the DFT code, Sn's valence shell holds 1.87 s and 1.77 p electrons, of which the p orbital along the axis of Vzz holds 0.60 electrons, and the two across it 0.59 each on average. These counts move charge from anions to cations, so they compare only between sites with like neighbours, and to about 0.03 electron. In our tests an imbalance of under 0.2 electron followed the gradient poorly. In a few test crystals an s electron was worth about +3.6 mm/s of shift, and a p electron −0.4.", "The remaining notes are on the crystal's structure and ground state.", "The ground state's bands, in r²SCAN+rVV10, touch or overlap only slightly, and that functional can close a real gap."]}, "run_times": {"this_property": ["r²SCAN+rVV10 single point with electric field gradients (6 atoms, 2,880 k-points): 2.7 min on 4 vCPUs (Intel Xeon).", "r²SCAN+rVV10 single point with electric field gradients on a coarser k-mesh as a check (6 atoms, 1,280 k-points): 1.9 min on 4 vCPUs (Intel Xeon).", "r²SCAN+rVV10 single point (6 atoms, 243 k-points): 16 s on 4 vCPUs (AMD EPYC).", "Together these used 19 vCPU-minutes."]}}